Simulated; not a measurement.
{"formula": "Sc6PTe3Se2", "space_group": "C2/m", "property": "plasma frequency and Fermi velocity", "method": {"name": "r²SCAN", "program": "The DFT code and BoltzTraP2 26.3.1", "known_error": "In our tests on 28 metals, its plasma frequencies missed the measured ones by 13% in the median and were mostly too high, most of all in the magnets Fe and FeSn, at 1.7 and 2.6 times the measured."}, "notes": ["BoltzTraP2 interpolated the bands from 251 irreducible k-points. The sums over the Fermi surface are at 300 K, without spin–orbit coupling. The plasma frequency is Drude's, unscreened. All electrons are taken to have one mean free path λ, which isn't calculated. Correlations that make electrons heavier are left out."], "values": {"plasma_frequency_eV": 2.09, "rms_fermi_velocity_1e5_m_per_s": 2.63, "resistivity_times_mean_free_path_1e-16_ohm_m2": 31.8, "lowest_plasma_frequency_eV": 1.34, "highest_plasma_frequency_eV": 2.42, "resistivity_times_mean_free_path_along_best_axis_1e-16_ohm_m2": 24.4, "resistivity_times_mean_free_path_along_worst_axis_1e-16_ohm_m2": 65.4}, "structure": {"cell": {"a": 6.878, "b": 11.934, "c": 6.998, "beta": 109.08}, "sites": [["Sc", "4i", 0.2371, 0, 0.7867], ["Sc", "8j", 0.2237, 0.1545, 0.2094], ["P", "2a", 0, 0, 0], ["Te", "2d", 0, 0.5, 0.5], ["Te", "4h", 0, 0.1721, 0.5], ["Se", "4g", 0, 0.3342, 0]], "relaxed_in": "r²SCAN", "starting_structure": "a calculated one from the Alexandria database"}, "ground_state": {"method": "r²SCAN", "program": "dft", "energy_above_hull_meV_per_atom": 20, "magnetic_order": "none"}, "notes_on_the_results": {"notes": ["The plasma frequency is 2.42 eV at 9° from a, 2.32 along b and 1.34 at 9° from the normal to the ab plane, with a root mean square of 2.09. On their own k-mesh, these sums have 0.54 states per eV and atom at the Fermi level.", "The resistivity times λ is 24.4 × 10⁻¹⁶ Ω m² at 8° from a, 26.1 along b and 65.4 at 8° from the normal to the ab plane, with a harmonic mean of 31.8."]}, "run_times": {"this_property": ["r²SCAN single point with band energies, 3 runs (12 atoms, 192 k-points): from 15 s (bands at 94 k-points) to 24 s (bands at 320 k-points) on 16 vCPUs (AMD EPYC), summing to 61 s.", "BoltzTraP2, band interpolation and Boltzmann transport, 2 runs (12 atoms, 5 bands): 3 s (94 irreducible k-points) and 3 s (251 irreducible k-points) on 4 vCPUs (AMD EPYC).", "Together these used 17 vCPU-minutes."]}}